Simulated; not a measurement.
{"formula": "YWB3", "space_group": "P2_1/m", "property": "Bader charges", "method": {"name": "r²SCAN, with Bader's analysis of the density", "program": "our DFT code", "known_error": "In our tests on over 100 crystals, our DFT code's and VASP's mean charges of an element differed by 0.01 e in the median, and by about 0.3 e at most, in perchlorates, where our DFT code's match a calculation with all the electrons."}, "notes": ["Sites are numbered by element in the order of the structure's list, and are given only where an element's atoms differ by 0.05 e or more.", "A Bader charge is not an oxidation state: in a salt it's usually smaller, and in an alloy it also counts how the atoms share the space.", "Our own script averages the atoms' charges, and gives any maximum of the density on a bond between two like atoms of a non-metal or metalloid to those atoms.", "Electrons between the atoms, as in an electride, count as an atom's unless the density has a maximum there.", "The values leave out spin–orbit coupling."], "values": {"mean_charges_e": {"Y": 1.52, "W": 0.74, "B": -0.75}, "charges_of_unlike_sites_e": {"B1": -0.93, "B2": -0.66, "B3": -0.67}, "mean_basin_volumes_Å3": {"Y": 14.0, "W": 15.1, "B": 9.4}}, "structure": {"cell": {"a": 5.438, "b": 3.159, "c": 6.831, "beta": 102.42}, "sites": [["Y", "2e", 0.1729, 0.25, 0.2078], ["W", "2e", 0.313, 0.25, 0.7195], ["B", "2e", 0.5847, 0.25, 0.0255], ["B", "2e", 0.5877, 0.25, 0.5052], ["B", "2e", 0.9166, 0.25, 0.5072]], "relaxed_in": "r²SCAN", "starting_structure": "a calculated one, made by putting other elements into a structure from the Materials Project or the Crystallography Open Database and relaxing it with the learned potential PET-OMat"}, "ground_state": {"method": "r²SCAN", "program": "our DFT code", "energy_above_hull_meV_per_atom": 0, "magnetic_order": "none"}, "run_times": {"this_property": ["Our DFT code, r²SCAN single point with Bader charges (10 atoms, 792 k-points): 15 s on 16 vCPUs (AMD EPYC)."]}}